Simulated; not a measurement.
{"formula": "Sc2Br3", "space_group": "C2/m", "property": "relaxed structure and formation energy", "method": {"name": "r²SCAN+rVV10", "program": "our DFT code", "known_error": "On crystals of molecules or chains in our tests, it missed measured formation enthalpies by 0.07 eV per atom and volumes by 3% on average. Its competing phases and elements may have used any of our builds. Put on one zero, their energies agreed within 0.13 meV per atom in nine of ten, but about one magnetic run in fifty ended in another state."}, "notes": ["The hull is built from a list of measured and predicted phases of these elements, in the same method. Most of those were relaxed by a learned potential and then loosely by DFT, which in a few left the potential's cell as it was.", "In our tests the cohesive energies of 22 transition metals missed by 0.4 eV per atom on average, and a compound carries its elements' errors in proportion.", "A label such as Sc1 counts that element's sites, in the structure's order.", "The formation energy is relative to hcp Sc (ferromagnetic in r²SCAN+rVV10, unlike the real metal; the moments lower that metal by about 40 meV per Sc atom) and solid Br₂."], "caution": "Some of these results are doubtful; see the notes after them.", "values": {"formation_energy_eV_per_atom": -1.623, "energy_above_hull_meV_per_atom": 0, "cohesive_energy_eV_per_atom": 4.2, "band_gap_eV": 0.66, "gap_is_direct": false, "least_direct_gap_eV": 0.92, "density_g_per_cm3": 3.94, "volume_Å3_per_atom": 27.81, "magnetic_order": "none", "dimensions_of_bonding": 1, "is_polar": false, "nearest_neighbours_Å": {"Sc–Br": 2.64}, "neighbours": {"Sc1": "4 Br (1 at 2.64, 2 at 2.65 and 1 at 2.66 Å) and 6 Sc (2 at 3.32, 2 at 3.33 and 2 at 3.64 Å)", "Sc2": "4 Br (2 at 2.76 and 2 at 2.78 Å) and 7 Sc at 2.99 to 3.64 Å", "Br1": "3 Sc (1 at 2.64 and 2 at 2.76 Å)", "Br2": "3 Sc (1 at 2.66 and 2 at 2.78 Å)", "Br3": "2 Sc at 2.65 Å (87° apart)"}, "lowest_mixture_of_other_formulas": [{"formula": "ScBr2", "space_group": "R3m", "share_of_atoms": 0.9, "formation_energy_eV_per_atom": -1.782, "structure_is_from": "Alexandria"}, {"formula": "Sc", "share_of_atoms": 0.1}], "energy_above_that_mixture_meV_per_atom": -18}, "structure": {"cell": {"a": 16.684, "b": 3.637, "c": 9.739, "beta": 109.71}, "sites": [["Sc", "4i", 0.0782, 0, 0.2504], ["Sc", "4i", 0.4192, 0, 1.0341], ["Br", "4i", 0.0806, 0, 0.752], ["Br", "4i", 0.2005, 0, 0.1325], ["Br", "4i", 0.3597, 0, 0.5436]], "relaxed_in": "r²SCAN+rVV10", "before_relaxation": {"source": "a calculated one, made by putting other elements into a structure from the Materials Project or the Crystallography Open Database and relaxing it with the learned potential PET-OMat", "space_group": "C2/m", "cell": {"a": 18.691, "b": 3.678, "c": 11.69, "beta": 119.08}, "sites": [["Sc", "4i", 0.0516, 0, 0.2319], ["Sc", "4i", 0.414, 0, 0.9782], ["Br", "4i", 0.111, 0, 0.865], ["Br", "4i", 0.1876, 0, 0.2102], ["Br", "4i", 0.4075, 0, 0.5805]]}}, "repeats": [{"of": "relaxation and ground state", "report": ["VASP relaxed Sc₂Br₃ again in r²SCAN+rVV10, from our DFT code's structure but with its own starting spins, with VASP's own PAW files and energies of the elements. Our DFT code's values are in brackets.", "It has space group C2/m, with a = 16.707 Å (16.684 Å), b = 3.638 Å (3.637 Å), c = 9.745 Å (9.739 Å), β = 109.74° (109.71°), and no atom shifted by more than 0.004 Å within the cell.", "Formation energy: −1.623 eV per atom (−1.623).", "Volume: 27.87 Å³ per atom (27.81).", "Gap: 0.67 eV (0.66)."], "run_times": {"this_calculation": ["The learned potential PET-OMat, finite-difference Hessian to precondition DFT's relaxation, 2 runs (10 atoms): 12 to 13 s each on 4 vCPUs (AMD EPYC)."]}}], "notes_on_the_results": {"notes": ["DFT reaches this structure both by itself and after a learned potential has taken the relaxation's first steps. No distortion of lower symmetry was looked for, except any that an order of spins or orbitals brings, so the crystal may be unstable against one.", "With a gap as narrow as this crystal's, r²SCAN+rVV10 can put the wrong valley lowest, as it does in Ge.", "The crystal's relaxation moved far from the starting structure.", "Through its 4 Br, Sc1 shares corners with 6 Sc (Sc–Br–Sc 75 to 87°). Through its 4 Br, Sc2 shares edges with 2 Sc, and corners with 4 Sc (Sc–Br–Sc 75 to 76°).", "The strongest bonds, judged by their lengths, form chains, and the shortest contact between those is Br–Br at 3.81 Å.", "An estimate puts this formula's other structure higher. It rests on a stored DFT result in our DFT code's r²SCAN, shifted by a fit to the scale of our DFT code's r²SCAN+rVV10. Only the shift depends on a structure that a learned potential relaxed.", "No moments survive from a start with parallel spins.", "The band gap is indirect, from Γ to a point near k = (0, 0.45, 0.5). The least direct gap lies at Γ. Here k is in the reciprocal axes of the conventional cell.", "At its size, the gap in r²SCAN+rVV10 is typically 20 to 40% too narrow, by our tests, and can be under half the real one."]}, "run_times": {"relaxation_and_ground_state": ["Our DFT code, r²SCAN+rVV10 single point, 2 runs (10 atoms, spin-polarised): 25 s (36 k-points) and 27 s (40 k-points) on 4 vCPUs (Intel Xeon).", "Our DFT code, r²SCAN+rVV10 single point, 2 runs (10 atoms, 192 k-points): 6 to 7 s each on 16 vCPUs (Intel Xeon).", "Our DFT code, r²SCAN+rVV10 relaxation, 5 runs (10 atoms): from 8 s (81 k-points, 2 steps) to 15 s (36 k-points, 10 steps) on 16 vCPUs, summing to 51 s.", "Our DFT code, r²SCAN+rVV10 single point with band energies (10 atoms, 96 k-points, bands at 157 k-points): 22 s on 16 vCPUs (Intel Xeon).", "Our DFT code, r²SCAN+rVV10 single point with band energies (10 atoms, 96 k-points, bands at 13 k-points): 22 s on 4 vCPUs (Intel Xeon).", "Together these used 28 vCPU-minutes."]}}